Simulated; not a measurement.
{"formula": "MgZnTe2", "space_group": "P-4m2", "property": "point defect", "of": {"defect": "Mg on Zn's site"}, "method": {"name": "r²SCAN+rVV10 supercell at one k-point, searched from several starting structures in PBEsol, corrected for its size, and set against HSE06's band edges", "program": "VASP 6.6.1, with our DFT code for the band edges and the permittivity, and pydefect 0.10.1 for the correction"}, "notes": ["Charges from +2 to −2 were calculated, in a supercell of 48 atoms whose images lie 11.7 Å apart. There, at one mean-value k-point, away from Γ, VASP relaxed 14 defect structures with PBEsol, and then, with r²SCAN+rVV10, the best at each charge that the defect held. A relaxation stops, often at its first step in the second functional, once it is predicted to gain under 4 meV more in the first or 8 meV in the second, and that gain is counted. One that runs out of steps may have up to 50 meV left. The size correction (after Kumagai and Oba) uses a static permittivity of 8.6 to 8.8 by axis.", "An electron that might trap itself beside it wasn't sought. Only the nearest neighbours are listed, so longer bonds may be left out. HSE06 often makes so wide a gap too narrow, by a few tenths of an eV or, in the widest, by over 2 eV, so levels may lie further from one edge or both than is given, and one just inside the true gap may be missed. The edges' error also passes into the formation energies of charged states, and of those with a shallow or localised carrier.", "The remaining notes are on the crystal's structure and ground state.", "The gap in r²SCAN+rVV10 is typically 20 to 30% too narrow, by our tests.", "With spin–orbit coupling a gap in r²SCAN+rVV10 is usually too narrow, so it needn't be nearer the real one than the gap without."], "caution": "The crystal's structure or ground state is in some doubt; see the notes after the results.", "structure": {"cell": {"a": 4.409, "c": 6.319}, "sites": [["Mg", "1a", 0, 0, 0], ["Zn", "1c", 0.5, 0.5, 0.5], ["Te", "2g", 0, 0.5, 0.2651]], "relaxed_in": "r²SCAN+rVV10", "starting_structure": "a calculated one, made by putting other elements into a structure from the Materials Project or the Crystallography Open Database and relaxing it with the learned potential PET-OMat"}, "values": {"host_band_gap_eV": 2.54, "stable_charges": [0], "transition_levels": [], "formation_energy_with_fermi_level_at_valence_band_top_eV": {"0": -0.05}, "formation_energy_with_fermi_level_in_mid_gap_eV": -0.05, "growth_for_these_energies": {"favours_the_defect": "most", "chemical_potentials_from_elements_at_0_K_eV": {"Mg": -0.99, "Zn": 0.0}, "in_equilibrium_with": ["the phases into which the crystal would decompose, in its place", "solid MgTe from the Materials Project", "solid ZnTe from the Materials Project"]}}, "ground_state": {"method": "r²SCAN+rVV10", "program": "our DFT code", "energy_above_hull_meV_per_atom": 21, "magnetic_order": "none"}, "notes_on_the_results": {"notes": ["Aligned by the mean electrostatic potential, HSE06's valence-band top lies 0.27 eV below r²SCAN+rVV10's, and its conduction-band bottom 0.17 eV above r²SCAN+rVV10's, whose gap is 2.11 eV with the supercell's settings. These values leave out spin–orbit coupling, which narrows the ground state's gap by 0.26 eV. Unless it is said below, a deep level stays put while those edges move, so its depth changes by that edge's shift.", "The defect is neutral at every Fermi level, with no level in the gap.", "At a charge of 0, it has 4 Te at 2.78 Å, where Zn had 4 Te at 2.66 Å.", "These energies put the crystal 21 meV per atom above its competing phases of other formulas, which is within the functional's error, so it is taken as level with them, which narrows the chemical potentials' range or fixes them.", "When neutral it costs about nothing, so it mixes freely with the host.", "The remaining notes are on the crystal's structure and ground state.", "Another structure of this formula, one from Alexandria in space group I-42d, lies 6 meV per atom below the crystal."], "on_the_method": {"known_error": "This sort of defect wasn't checked systematically, but donors' levels deeper than 0.1 eV were 0.4 eV from measured ones on average, and anion vacancies' 0.6 eV; formation energies were 0.5 eV off for Schottky and Frenkel pairs, nearly all in halides, and a like calculation of neutral oxygen vacancies was 0.8 eV off."}}, "run_times": {"this_property": ["Our DFT code, r²SCAN single point, 2 runs (4 atoms): 5 s (72 k-points) and 7 s (294 k-points) on 4 vCPUs (AMD EPYC).", "Our DFT code, r²SCAN single point with band energies, 2 runs (4 atoms, 72 k-points): 5 s (bands at 10 k-points) and 9 s (bands at 63 k-points) on 4 vCPUs (AMD EPYC).", "Our DFT code, HSE06 single point with band energies (4 atoms, 72 k-points, bands at 2 k-points): 29 s on 16 vCPUs (AMD EPYC).", "Our DFT code, r²SCAN single point with band energies (4 atoms, 245 k-points, bands at 4 k-points): 4 s on 4 vCPUs (Intel Xeon 6975P-C).", "Our DFT code, r²SCAN DFPT Γ-point phonons, permittivity and Born charges with their ground state (4 atoms, 108 k-points, 256-point k-mesh for the density and further k-points of its own for the field's response): 42 s on 4 vCPUs (Intel Xeon 6975P-C).", "pydefect, finite-size charge corrections, 14 runs: 2 to 4 s each on 4 vCPUs (AMD EPYC), summing to 43 s.", "Its runs, timed or not, include those on the perfect crystal, and any on an element, but not those behind its hull of competing phases."]}}